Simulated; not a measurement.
{"formula": "Ti3SeBr4Cl3", "space_group": "P3", "property": "magnetic ordering temperature, exchange couplings and magnons", "method": {"name": "r²SCAN+U+rVV10 (U = 1.4 eV on Ti) fit to collinear orders' energies, with a classical Monte Carlo", "program": "The DFT code and UppASD 6.0.2", "known_error": "On oxides and fluorides with a U it was mostly too low, and came within a quarter of the measured ordering temperature for 7 of 9 in our first test but only 1 of 11 in a second, where it gave 0.1 to 2 times the measured one, and it was far too high for a ferromagnetic iodide."}, "notes": ["These values belong to the calculated collinear order, which may well not be the real one, and another order would have others.", "The couplings are from the energies of collinear orders, with the relaxed crystal held. 22 runs were made, in cells of up to 44 atoms. The k-meshes have 12 to 18 points.", "The Curie–Weiss temperature is much rougher than an ordering temperature, and can have the wrong sign where couplings compete.", "A coupling's neighbours are the number of such pairs that an atom of its first site has, on average.", "With the same couplings, quantum spins S would have mean-field and Curie–Weiss temperatures (S + 1)/S times as large as these classical ones.", "With a U the couplings and magnons may still be too strong. Classical spins order too low, which can hide that in the temperature.", "The remaining notes are on the crystal's structure and ground state.", "In our tests on five chlorides and bromides, the gap in r²SCAN with a U was up to 1.5 eV too narrow.", "r²SCAN+U+rVV10 can choose the wrong magnetic order, or give one to a crystal that really has none.", "A U can give moments to a compound with one d electron that really has none, as it does the metal SrVO₃, and VO₂, whose ions really pair.", "With a U, an order of the d orbitals can distort a crystal far more than it really does."], "caution": "Some of these results are doubtful; see the notes after them.", "values": {"curie_temperature_K": null, "mean_field_temperature_K": null, "curie_weiss_temperature_K": 45, "model_keeps_the_order": null, "magnon_bandwidth_meV": null, "mean_spins_with_what_they_induce_μB": {"Ti": 1.0}, "chief_couplings": [{"pair": "Ti–Ti", "distance_Å": 3.55, "neighbours": 0.667, "J_meV": 5.1}, {"pair": "Ti–Ti", "distance_Å": 3.55, "neighbours": 0.667, "J_meV": 4.83}, {"pair": "Ti–Ti", "distance_Å": 3.55, "neighbours": 0.667, "J_meV": 4.78}, {"pair": "Ti–Ti", "distance_Å": 3.77, "neighbours": 0.667, "J_meV": 1.24}, {"pair": "Ti–Ti", "distance_Å": 3.77, "neighbours": 0.667, "J_meV": 1.08}, {"pair": "Ti–Ti", "distance_Å": 3.77, "neighbours": 0.667, "J_meV": 0.98}, {"pair": "Ti–Ti", "distance_Å": 6.1, "neighbours": 0.667, "J_meV": -0.75}]}, "structure": {"cell": {"a": 7.323, "c": 6.097}, "sites": [["Ti", "3d", 0.1589, 0.3234, 0], ["Se", "1a", 0, 0, 0.7526], ["Br", "1b", "1/3", "2/3", 0.2661], ["Br", "3d", 0.3312, 0.1736, 0.2516], ["Cl", "3d", 0.0188, 0.5064, 0.7896]], "relaxed_in": "r²SCAN+U+rVV10 (U = 1.4 eV on Ti)", "starting_structure": "a calculated one, made by putting other elements into a structure from the Materials Project or the Crystallography Open Database and relaxing it with the learned potential PET-OMat"}, "ground_state": {"method": "r²SCAN+U+rVV10", "program": "dft", "energy_above_hull_meV_per_atom": 14, "magnetic_order": "ferromagnetic", "kind_of_order_is_decided_in_this_method": false}, "notes_on_the_results": {"notes": ["They are fitted to E = −Σ J e·e over pairs of unit vectors, so a positive J favours parallel spins. There are 16 couplings, out to 7.1 Å, which take in those of longer bonds. Of the couplings, 9 are too small to tell from none, and taken as none. The fit has no separate term for 5 bonds within that reach, the shortest at 7.06 Å, so their couplings are either missing or taken in by others. The fit misses the energies by 0.36 meV per spin, where those energies span 8.3 meV per spin. With only 7 of the couplings it misses by 0.45, so the others may be standing in for something else, and the results are rough.", "All of one atom's couplings add up to: Ti +11.5 meV.", "Cooled in UppASD, the model ends in another collinear order, 0.50 meV per spin below this order. That gain is 7.9% of the cooled state's energy. In that state the Ti–Ti pairs at 6.10 Å that are parallel in this order have a mean cosine of −1.00. The gain is under twice what the fit misses its own energies by, so it doesn't show which state is really lower.", "In a classical Monte Carlo (UppASD) the cooled state orders at 19 K, against 48 K in mean field. Since that state isn't the collinear order that was calculated, neither of its temperatures is given as a value.", "The remaining notes are on the crystal's structure and ground state.", "The crystal's relaxation began in space group P3m1 with 11 atoms in the primitive cell, and didn't keep that symmetry.", "The magnetic order is undecided, since an order that lay near or below parallel spins in rougher runs has no final run on this structure."]}, "run_times": {"this_property": ["r²SCAN+U+rVV10 single point, 22 runs (spin-polarised): from 21 s (22 atoms, 18 k-points) to 96 s (44 atoms, 12 k-points) on 16 vCPUs (Intel Xeon), summing to 19 min.", "UppASD, classical Heisenberg Monte Carlo temperature scan with the model's ground state (6 spins and 14 couplings per cell, supercells of some thousands of spins): 37 s on 16 vCPUs (AMD EPYC).", "Together these used 5.3 vCPU-hours."]}}